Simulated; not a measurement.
{"formula": "RhAsS", "space_group": "P2_13", "property": "dielectric response", "method": {"name": "r²SCAN perturbation theory, at 0 K", "program": "dft"}, "notes": ["In our tests on crystals that have gaps under 1.5 eV and no Pb or Bi, the electronic permittivity was up to 40% off.", "The indices and the reflectance, at normal incidence, hold well below the gap and above the vibrations, and the polarisability is by Clausius and Mossotti's relation.", "Tensors have x along a and y in the plane of a and b, and a Born tensor is that of the atom at its site's listed position, with a row for each direction of the field.", "The listed frequencies are harmonic, at Γ and transverse, with each degenerate set given once. Stability away from Γ wasn't calculated.", "The static permittivity is for a cell that keeps its shape, so it leaves out any part from a piezoelectric strain.", "The remaining notes are on the crystal's structure and ground state.", "The gap in r²SCAN is typically 20 to 30% too narrow, by our tests."], "caution": "Some of these results are doubtful; see the notes after them.", "values": {"static_permittivity": 20.1, "electronic_permittivity": 16.8, "ionic_permittivity": 3.32, "refractive_index": 4.1, "principal_refractive_indices": [4.1, 4.1, 4.1], "birefringence": 0.0, "reflectance_below_the_gap": 0.37, "electronic_polarisability_Å3_per_formula_unit": 9.83, "static_permittivity_tensor": [[20.1, 0, 0], [0, 20.1, 0], [0, 0, 20.1]], "electronic_permittivity_tensor": [[16.8, 0, 0], [0, 16.8, 0], [0, 0, 16.8]], "born_charges_e": [{"site": "Rh", "mean": -2.85, "tensor": [[-2.85, -0.66, -0.72], [-0.72, -2.85, -0.66], [-0.66, -0.72, -2.85]]}, {"site": "As", "mean": 2.91, "tensor": [[2.91, 0.38, 0.21], [0.21, 2.91, 0.38], [0.38, 0.21, 2.91]]}, {"site": "S", "mean": -0.06, "tensor": [[-0.06, -0.06, 0.62], [0.62, -0.06, -0.06], [-0.06, 0.62, -0.06]]}], "infrared_active_frequencies_cm-1": [148, 211, 223, 258, 275, 328, 340, 384], "permittivity_that_each_adds": [0.36, 0.32, 0.14, 0.93, 1.39, 0.03, 0.15, 0.0], "other_optical_frequencies_cm-1": [146, 159, 225, 250, 316, 361], "highest_polar_longitudinal_frequency_cm-1": 384}, "structure": {"cell": {"a": 5.808}, "sites": [["Rh", "4a", 0.2526, 0.2526, 0.2526], ["As", "4a", 0.6347, 0.6347, 0.6347], ["S", "4a", 0.8628, 0.8628, 0.8628]], "relaxed_in": "r²SCAN", "starting_structure": "a calculated one from the Materials Project"}, "ground_state": {"method": "r²SCAN", "program": "dft", "energy_above_hull_meV_per_atom": 7, "magnetic_order": "none"}, "notes_on_the_results": {"notes": ["The k-mesh may be coarse for the vibrations. It wasn't refined further, since a small error in their forces would change the static permittivity by under 4%.", "Of the 3.32 that the ions add to the mean permittivity, 1.39 comes from the vibration at 275 cm⁻¹ (kinetic energy 63% As, 27% Rh and 10% S), 0.93 from that at 258 cm⁻¹ (59% As and 36% Rh) and 0.36 from that at 148 cm⁻¹ (55% Rh, 35% As and 10% S). The polar vibrations' mean frequency, weighted by what each adds and taken over inverse squares, is 235 cm⁻¹.", "The lowest optical vibration's kinetic energy is 48% Rh and 42% As, and the highest one's 85% S and 12% As.", "The remaining notes are on the crystal's structure and ground state.", "The crystal lies 7 meV per atom above another structure of this formula, one built by analogy with a form of CoAsS, in space group Pca2_1."], "on_the_method": {"known_error": "In our tests against measurements, in r²SCAN, electronic permittivities over 5, in transition metals' compounds, were typically 16% too high (12 crystals), and static ones from 20 to 40 were 16% off (20, mostly measured at room temperature)."}}, "run_times": {"this_property": ["r²SCAN DFPT Γ-point phonons, permittivity and Born charges with their ground state (12 atoms, 5×5×5 k-mesh, further k-points of its own for the field's response): 47 s on 16 vCPUs (Intel Xeon)."]}}